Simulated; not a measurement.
{"formula": "VBO3", "space_group": "R-3c", "property": "the band gap in LAK, TASK, mTASK or HLE17, semilocal stand-ins for a hybrid", "method": {"name": "a meta-GGA made for gaps, starting from the crystal as relaxed in r²SCAN+U (U = 1 eV on V)", "program": "VASP 6.6.1", "settings": {"functional": "HLE17"}, "run_in": "HLE17", "in_general": "Each meta-GGA is self-consistent on the ground state's structure and magnetic order, without spin–orbit coupling. Against measured gaps, our mean signed errors for s–p semiconductors and for insulators over 4.5 eV were: TASK +0.1 and −0.5 eV, mTASK +0.4 and +0.5, LAK −0.2 and −2.4, HLE17 −0.3 and −1.7, and r²SCAN −0.6 and −2.5. All were low for oxides with empty d shells, and TASK averaged −0.7 in oxides and fluorides. VASP gives the levels, and our own scripts find the band edges. Any check in GPAW calls Libxc through a wrapper of our own for LAK and HLE17, and makes some of its PAW files afresh.", "caveats": ["HLE17's authors scaled its exchange and correlation empirically, partly to match semiconductors' measured band gaps, and this crystal may have been among those used."]}, "values": {"band_gap_in_HLE17_in_eV": 0.93, "excess_of_the_least_direct_gap_over_the_band_gap_in_HLE17_in_eV": 0.08}, "structure": {"cell": {"a": 4.628, "c": 14.55}, "sites": [["V", "6b", 0, 0, 0], ["B", "6a", 0, 0, 0.25], ["O", "18e", 0.2976, 0, 0.25]], "relaxed_in": "r²SCAN+U (U = 1 eV on V)", "starting_structure": "a measured one from the Crystallography Open Database"}, "notes_on_the_results": {"notes": ["Band gap in HLE17, by VASP, on the structure and in the magnetic order that r²SCAN+U gave: 0.93 eV, indirect, from a point near k = (0, 0.3, 0.75) to Γ. Both edges belong to the majority spin. The least direct gap within one spin is 1.01 eV, at Γ. It has no U, but was started by a run in r²SCAN with one, in the ground state's filling of the d orbitals, and kept that filling. Here k is in the reciprocal axes of the conventional cell.", "Band gap in r²SCAN+U itself, by our DFT code in the ground state: 1.13 eV, indirect, from a point near k = (0, 0.28, 0.75) to Γ.", "Moments within atomic spheres in HLE17: V 1.70 μB (r²SCAN+U has 1.61)."]}, "run_times": {"this_calculation": ["VASP, HLE17 ground state and band-edge search, including its r²SCAN+U start (10 atoms, 100 k-points, spin-polarised): 5.3 min on 16 vCPUs (AMD EPYC)."]}}